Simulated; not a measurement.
{"formula": "Pb3Al2F12", "space_group": "P2_1/c", "property": "effective masses", "method": {"name": "r²SCAN without spin–orbit coupling or phonons, as the bare bands' conductivity masses, averaged over each edge's carriers at 300 K", "program": "The DFT code and BoltzTraP2 26.3.1"}, "notes": ["A carrier's mass is the harmonic mean over directions.", "The distance to the next band is the least at one k-point, among the states within 0.1 eV of the edge.", "A density-of-states mass gives the effective density of states at 300 K, and can lie under the conductivity mass where a band isn't parabolic.", "Spin–orbit coupling on its heavy atoms can change the masses markedly.", "Coordinates of k are in the reciprocal axes of the conventional cell.", "The remaining notes are on the crystal's structure and ground state.", "Without spin–orbit coupling, the gap in r²SCAN of a halide of Tl or Pb is typically about 10% too narrow.", "With spin–orbit coupling a gap in r²SCAN is usually too narrow, so it needn't be nearer the real one than the gap without."], "caution": "Some of these results are doubtful; see the notes after them.", "structure": {"cell": {"a": 9.424, "b": 9.576, "c": 13.72, "beta": 132.63}, "sites": [["Pb", "4e", 0.1554, 0.1158, 0.171], ["Pb", "4e", 0.2118, 0.5023, 0.0016], ["Pb", "4e", 0.2689, 0.7153, 0.2866], ["Al", "4e", 0.2285, 0.1383, 0.9183], ["Al", "4e", 0.4457, 0.6496, 0.6276], ["F", "4e", 0.052, 0.6338, 0.0576], ["F", "4e", 0.0659, 0.0819, 0.9372], ["F", "4e", 0.063, 0.2299, 0.3011], ["F", "4e", 0.1356, 0.0147, 0.7921], ["F", "4e", 0.2402, 0.7152, 0.4666], ["F", "4e", 0.28, 0.5351, 0.8417], ["F", "4e", 0.2995, 0.5967, 0.6599], ["F", "4e", 0.3382, 0.2363, 0.5489], ["F", "4e", 0.3427, 0.0815, 0.7179], ["F", "4e", 0.4015, 0.2022, 0.906], ["F", "4e", 0.4134, 0.0175, 0.0489], ["F", "4e", 0.4841, 0.6775, 0.1941]], "relaxed_in": "r²SCAN", "starting_structure": "a measured one from the Crystallography Open Database"}, "values": {"electron_mass_mₑ": 1.4, "electron_masses_by_direction_mₑ": {"at 4° from a": 1.2, "along b": 1.5, "at 4° from the normal to the ab plane": 1.7}, "electron_density_of_states_mass_mₑ": 1.4, "effective_density_of_conduction_states_at_300_K_per_cm3": 4e+19, "conduction_bottom_at": "Γ", "distance_to_the_next_conduction_band_eV": 0.1, "hole_mass_mₑ": 26, "hole_masses_by_direction_mₑ": {"at 3° from a": 16, "along b": 31, "at 3° from the normal to the ab plane": 48}, "hole_density_of_states_mass_mₑ": 16, "effective_density_of_valence_states_at_300_K_per_cm3": 1.6e+21, "valence_top_at": "near k = (0.33, 0, −0.56)", "distance_to_the_next_valence_band_eV": 0.0}, "ground_state": {"method": "r²SCAN", "program": "dft", "energy_above_hull_meV_per_atom": 0, "magnetic_order": "none"}, "notes_on_the_results": {"notes": ["HSE06 puts the valence top at zone-boundary point k = (0.5, 0, 0), so the holes' masses may differ from these.", "The remaining notes are on the crystal's structure and ground state.", "The ground state's band edges weren't searched for again with spin–orbit coupling, so its gap with that may be too wide."], "on_the_method": {"known_error": "We have no test on bands as narrow as its holes', whose masses depend strongly on the functional, and whose real carriers often hop as small polarons."}}, "run_times": {"this_property": ["r²SCAN single point with band energies, 7 runs (68 atoms, 12 k-points): from 12 s (bands at 1 k-point) to 5.8 min (bands at 320 k-points) on 16 vCPUs (AMD EPYC), summing to 15 min.", "BoltzTraP2, band interpolation and Boltzmann transport (68 atoms, 14 bands, 398 irreducible k-points): 8 s on 4 vCPUs (Intel Xeon).", "Together these used 4.0 vCPU-hours."]}}